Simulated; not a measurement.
{"formula": "Lu2HgS4", "space_group": "Fd-3m", "property": "band gap", "method": {"name": "HSE06, without phonons or spin–orbit coupling, but for the values that name the coupling", "program": "dft", "known_error": "In our tests on 150 semiconductors to which it gave 1 to 4 eV, HSE06 missed the measured gap by 0.3 eV on average, and was up to about 1 eV too narrow in ionic ones."}, "notes": ["The change that spin–orbit coupling makes to the gap is from HSE06 made self-consistent with it.", "In our tests on 16 gaps under 4 eV, HSE06 with the coupling was 0.2 eV narrower than measured on average, and it can be 1 eV narrower in an ionic crystal."], "caution": "The crystal's structure or ground state is in some doubt; see the notes after the results.", "values": {"band_gap_eV": 1.22, "gap_type": "direct", "valence_top_at": "Γ", "conduction_bottom_at": "Γ", "least_direct_gap_eV": 1.22, "band_gap_with_spin_orbit_eV": 1.17, "least_direct_gap_with_spin_orbit_eV": 1.17}, "structure": {"origin_choice": 2, "cell": {"a": 11.082}, "sites": [["Lu", "16c", 0, 0, 0], ["Hg", "8b", 0.375, 0.375, 0.375], ["S", "32e", 0.2412, 0.2412, 0.2412]], "relaxed_in": "r²SCAN", "starting_structure": "a calculated one, made by putting other elements into a structure from the Materials Project or the Crystallography Open Database and relaxing it with the learned potential PET-OMat"}, "ground_state": {"method": "r²SCAN", "program": "dft", "energy_above_hull_meV_per_atom": 0, "band_gap_eV": 0.63, "band_gap_with_spin_orbit_eV": 0.6, "magnetic_order": "none"}, "notes_on_the_results": {"notes": ["The coupling changes the ground state's gap by at most a third, and on average narrows its direct gaps by under a third of the least one, so the bands are taken not to be inverted by it.", "The remaining notes are on the crystal's structure and ground state.", "Learned potentials relaxed some other structures of this formula and put them higher, and DFT didn't calculate them, so one may still be lower."]}, "run_times": {"this_property": ["HSE06 single point (14 atoms, 4×4×4 k-mesh): 40 s on 16 vCPUs (Intel Xeon).", "HSE06 single point with band energies (14 atoms, 3×3×3 k-mesh, bands at 1 k-point): 20 s on 16 vCPUs (Intel Xeon).", "HSE06+SOC single point (14 atoms, 3×3×3 k-mesh): 2.8 min on 16 vCPUs (Intel Xeon).", "Together these used 61 vCPU-minutes."]}}